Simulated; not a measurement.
{"formula": "Rb2FePu3O12", "space_group": "C2/m", "property": "Bader charges", "method": {"name": "r²SCAN+U (U = 2.5 eV on Fe and 1 eV on Pu), with Bader's analysis of the density", "program": "our DFT code", "known_error": "In our tests on over 100 crystals, our DFT code's and VASP's mean charges of an element differed by 0.01 e in the median, and by about 0.3 e at most, in perchlorates, where our DFT code's match a calculation with all the electrons."}, "notes": ["Sites are numbered by element in the order of the structure's list, and are given only where an element's atoms differ by 0.05 e or more.", "A Bader charge is not an oxidation state: in a salt it's usually smaller, and in an alloy it also counts how the atoms share the space.", "Our own script averages the atoms' charges, and gives any maximum of the density on a bond between two like atoms of a non-metal or metalloid to those atoms.", "The values leave out spin–orbit coupling.", "The remaining notes are on the crystal's structure and ground state.", "In our tests on oxides, the gap in r²SCAN with a U missed measured ones by 0.5 eV on average, and was about as often too wide as too narrow.", "With spin–orbit coupling a gap in r²SCAN+U is usually too narrow, so it needn't be nearer the real one than the gap without.", "r²SCAN+U can choose the wrong magnetic order, or give one to a crystal that really has none.", "With a U, an order of the d orbitals can distort a crystal far more than it really does."], "caution": "The crystal's structure or ground state is in some doubt; see the notes after the results.", "structure": {"cell": {"a": 12.564, "b": 7.868, "c": 7.3, "beta": 120.85}, "sites": [["Rb", "4i", 0.3772, 0, 0.6576], ["Fe", "2a", 0, 0, 0], ["Pu", "2c", 0, 0, 0.5], ["Pu", "4e", 0.25, 0.25, 0], ["O", "4i", 0.0643, 0, 0.318], ["O", "4i", 0.3202, 0, 0.0454], ["O", "8j", 0.12, 0.1806, 0.0529], ["O", "8j", 0.1421, 0.2066, 0.6957]], "relaxed_in": "r²SCAN+U (U = 2.5 eV on Fe and 1 eV on Pu)", "starting_structure": "a calculated one from the Alexandria database"}, "values": {"mean_charges_e": {"Rb": 0.92, "Fe": 2.0, "Pu": 2.73, "O": -1.0}, "charges_of_unlike_sites_e": {"Pu1": 2.6, "Pu2": 2.79}, "mean_basin_volumes_Å3": {"Rb": 31.0, "Fe": 7.4, "Pu": 13.9, "O": 16.2}}, "ground_state": {"method": "r²SCAN+U", "program": "our DFT code", "energy_above_hull_meV_per_atom": 101, "magnetic_order": "ferromagnetic"}, "notes_on_the_results": {"notes": ["The remaining notes are on the crystal's structure and ground state.", "The crystal's relaxation began in space group R-3m with 18 atoms in the primitive cell, and didn't keep that symmetry.", "The ground state's moments on plutonium are the spins alone, without the orbital moments that spin–orbit coupling brings. The real moments on plutonium, and their order, may be quite different, or they may vanish."]}, "run_times": {"this_property": ["Our DFT code, r²SCAN+U single point with Bader charges (18 atoms, 192 k-points, spin-polarised): 92 s on 16 vCPUs (Intel Xeon)."]}}